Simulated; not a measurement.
{"property": "hyperfine couplings of a paramagnetic defect, as ESR and ENDOR would see them", "host": "hafnon, HfSiO₄", "formula": "HfSiO4", "defect": "Mn on a site of Hf", "symbol": "Mn_Hf", "charge": 1, "spin_S": "2", "method": "Every coupling is calculated by DFT, and not measured, in the plane-wave PAW program VASP 6.6.1 (a patched build), with the tensors as in Szász, Hornos, Marsman and Gali (Phys. Rev. B 88, 075202). Each is under its method's name: the screened hybrid HSE06; DD-PBE0, an unscreened hybrid with a share of 1/ε∞ = 0.269 of exact exchange (with ε∞ from r²SCAN in our DFT code); the meta-GGA r²SCAN; or the GGA PBEsol. With less exact exchange a trapped carrier tends to spread further. The cell has 180 sites, on r²SCAN's lattice from our DFT code, with the Γ point alone, a cutoff of 400 eV and the PAW files Hf_sv, Mn_pv, O and Si_GW. The starting structure and the spin came from an earlier search over sites, shapes and spins, in r²SCAN and HSE06 in our DFT code. HSE06 relaxed it at that spin, aiming at forces under 0.05 eV/Å. Each method was then made self-consistent at that one structure and spin, from HSE06's orbitals. The contact term includes VASP's perturbative term for the core's polarisation at Mn and O, which VASP finds with a GGA's potential in every method. It leaves out the frozen core's polarisation at Hf and Si. No quadrupole coupling is given for Hf, as the field gradient there depends too much on the PAW file or on spin–orbit coupling. No zero-field splitting is given, since this method can't give one for spins on heavier atoms or on separate anions. The calculation is scalar-relativistic, with no spin–orbit coupling, and so has no g shift and no orbital term. It has no vibrations either. Nuclear spins, moments and abundances are from EasySpin's table, after Stone (IAEA INDC(NDS)-0658 and 0650).", "lab_check": "For transition-metal guests' own nuclei, the method missed its check against 28 measured couplings: HSE06's median error in a coupling's size was 39%, with 8 within 30%. DD-PBE0's was 39%, r²SCAN's 51% and PBEsol's 48%. Even the 16 d³ and d⁵ ions of V to Fe, which have little orbital moment, were all too small in size in HSE06, by 30 to 57%. The 5 d⁷ and d⁸ ions of Co, Ni and Cu, whose orbital term is left out, were all too large, by 15 to 216%. For nuclei other than transition-metal guests' own, the method passed its check against 73 measured couplings of 45 centres: HSE06's median error in a coupling's size was 7%, with 65 within 30%. DD-PBE0's was 7%, r²SCAN's 10% and PBEsol's 19%. HSE06's median error in 16 measured quadrupole couplings' sizes was 8%, and 58 of 71 centres had the point group of their source's model. Signs weren't checked, and many of the measured values were read from abstracts or from others' tables. Another 8 measured centres have no finished calculation.", "known_error": "In tests in HSE06 on a few centres, the largest coupling of the atom with the most spin changed by up to 7% in a cell twice as large (5 centres, in SiC, AlN, Si₃N₄ and HfO₂), by up to 3% with a higher cutoff and finer grids (9 centres), and by under 1% when relaxed further (10). In the first two of those tests, weaker couplings changed by up to 11% and 6%. All of those were at the Γ point. For five more centres in smaller cells of InGaZnO₄, In₂O₃ and ZnO, three of them at a mean-value point, the higher cutoff and finer grids changed none by over 4%. In narrower gaps the spin reaches further, and the errors are larger: for Se⁺ in Si, in PBEsol, 512 sites on a mesh changed the nearest Si's coupling by about 20%, and a weaker one by over a factor of two. Each PAW file was tested on a few small radicals or free ions, against all-electron X2C in PySCF in the same functional, with the coupling's operator by our own code. Each isotope below has VASP's error in a for the worst test with s-like spin, and for the worst with pure p or d spin, whose a comes from polarisation alone, where there was such a test. Those errors are percentages of the all-electron HSE06 value, and a positive one lies on the side away from zero. With p or d spin, much of r²SCAN's and PBEsol's difference from HSE06 in a is this error in the core's treatment, so b and the atoms' spins compare the functionals more fairly. The field gradients weren't tested in that way. Quadrupole couplings of B, Zn, Ga, Ge and In may be somewhat off. Searching 47 defects again, with three times the random moves, found a state that was over 0.1 eV lower at 5 of their 154 stable charges (3%), all in oxides.", "definitions": "Couplings are for H = S·A·I, with the state's whole spin S, and include the sign of the isotope's magnetic moment. The isotropic part a is the contact term. The axial part b is half of the dipolar principal value of largest size, so an axial tensor has a + 2b along its axis and a − b across it. At g = 2, 28.0 MHz splits a line by 1 mT. Vzz is the electric field gradient's principal value of largest size, and η is |Vxx − Vyy|/|Vzz|. In the methods other than HSE06, b and Vzz are from the principal values whose axes lie nearest to HSE06's. An atom's spin is the net spin, in electrons, of all the space that is nearer to it than to any other atom, so a vacancy's is shared among its neighbours. The parts by angular momentum are those within its PAW sphere, which misses much of a diffuse orbital and can take in some of a neighbour's. Places are in Å from the defect's middle. They and the axes are in the Cartesian frame of the primitive cell below. A small v is a vacancy.", "notes": ["Another state, with Sz = 1, was relaxed too, and in HSE06 lies 0.01 eV above this one, which is too close to tell which is the ground state. That one has opposed spins, and so is a mixture of spin states, whose own energies usually lie further apart.", "Spin lies in the d shell of Mn. Except in high-spin d⁵ and octahedral d³, the missing orbital term can change its couplings by up to a factor of three, or even their sign."], "structure_in_HSE06": {"in_words": "One Mn lies 0.45 Å from an 8-fold site of Hf, with 6 O at 1.89 to 2.10 Å.", "atoms_as_element_x_y_z_spin": ["Mn 0.00 0.00 0.00 3.12", "O -0.02 -1.17 1.49 -0.06", "O -0.03 1.17 1.49 -0.06", "O 1.90 0.00 0.01 0.00", "O -1.95 0.00 -0.04 0.02", "O -0.04 -1.93 -0.81 0.01", "O -0.04 1.93 -0.81 0.01", "Si -0.03 0.00 2.64 0.00", "O 1.22 0.00 -2.46 0.12", "O -1.32 0.00 -2.60 0.73"]}, "spin_on_all_atoms_by_element": {"HSE06": {"Hf": -0.01, "Mn": 3.12, "O": 0.9, "Si": 0.0}, "DD-PBE0": {"Hf": -0.01, "Mn": 3.13, "O": 0.88, "Si": 0.0}, "r²SCAN": {"Hf": -0.01, "Mn": 2.95, "O": 1.06, "Si": 0.0}, "PBEsol": {"Hf": -0.01, "Mn": 2.81, "O": 1.18, "Si": 0.01}}, "isotopes": {"⁵⁵Mn": {"I": "5/2", "γ/2π_MHz/T": 10.529, "Q_barn": 0.33, "natural_abundance_percent": 100.0, "tests_on_radicals": {"with pure d spin": {"all_electron_a_in_HSE06_MHz": -291, "VASP's_error_percent": {"HSE06": -9, "r²SCAN": 13, "PBEsol": 0}}}}, "¹⁷O": {"I": "5/2", "γ/2π_MHz/T": -5.774, "Q_barn": -0.0256, "natural_abundance_percent": 0.038, "tests_on_radicals": {"with s-like spin": {"all_electron_a_in_HSE06_MHz": -275, "VASP's_error_percent": {"HSE06": 3, "r²SCAN": 15, "PBEsol": 6}}, "with pure p spin": {"all_electron_a_in_HSE06_MHz": -58.8, "VASP's_error_percent": {"HSE06": 5, "r²SCAN": 69, "PBEsol": 19}}, "VASP's_error_in_b_in_HSE06_percent": 2}}, "²⁹Si": {"I": "1/2", "γ/2π_MHz/T": -8.465, "natural_abundance_percent": 4.6832, "tests_on_radicals": {"with s-like spin": {"all_electron_a_in_HSE06_MHz": -416, "VASP's_error_percent": {"HSE06": 1, "r²SCAN": -5, "PBEsol": 2}}, "with pure p spin": {"all_electron_a_in_HSE06_MHz": -145, "VASP's_error_percent": {"HSE06": 3, "r²SCAN": -15, "PBEsol": 8}}, "VASP's_error_in_b_in_HSE06_percent": -1}}, "¹⁷⁷Hf": {"I": "7/2", "γ/2π_MHz/T": 1.728, "Q_barn": 3.37, "natural_abundance_percent": 18.6, "tests_on_radicals": {"with pure d spin": "none", "with s-like spin": {"all_electron_a_in_HSE06_MHz": 511, "VASP's_error_percent": {"HSE06": 10, "r²SCAN": 10, "PBEsol": 12}}, "VASP's_error_in_b_in_HSE06_percent": -7}}}, "about_the_shells": "No symmetry was imposed on the runs. The approximate point group has those of the crystal's operations that keep the nearby atoms within 0.07 Å (0.2 Å in a flexible network, if its bonds match), and the main spins and their couplings within 15%, in HSE06 or on a mesh if one was run. Spins and tensors are averaged over it, since the supercell and its k-point often have less symmetry than the defect. Where they split like nuclei by more than that, the group found is too low. A shell is the nuclei of one element that lie about as far from the defect's middle and whose principal values match within about 5% of the largest, by symmetry or by chance. Its values are their mean, and its place, neighbours and axis are those of one of them. Only the defect's own atoms, those with the most spin and the most strongly coupled are given, and none that lies nearly as close to the defect's image in the next cell. The values are for one frozen structure, whose spin can be gathered on fewer atoms than ESR finds. A real centre that hops or tunnels between like distortions shows their average, and one on another of the host's sites may differ.", "approximate_point_group": "Cs", "shells": [{"nucleus": "⁵⁵Mn", "count": 1, "role": "the defect's own and the one with the most spin in HSE06", "place_Å": "0.00 0.00 0.00", "neighbours": "6 O at 1.89 to 2.10 Å", "spin_on_each_atom": {"HSE06": 3.115, "DD-PBE0": 3.129, "r²SCAN": 2.95, "PBEsol": 2.813}, "spin_in_its_sphere_in_HSE06": {"s": 0.017, "p": 0.028, "d": 3.064}, "isotropic_a_MHz": {"HSE06": -105, "DD-PBE0": -106, "r²SCAN": -93.1, "PBEsol": -98.3}, "core's_part_of_a_in_HSE06_MHz": -202, "axial_b_MHz": {"HSE06": 4.15, "DD-PBE0": 4.16, "r²SCAN": 3.82, "PBEsol": 4.68}, "principal_values_in_HSE06_MHz": [-110, -108, -96.7], "axis_of_b_in_HSE06": "-0.03 0.00 1.00", "quadrupole_coupling_eQVzz/h_MHz": {"HSE06": -28.7, "DD-PBE0": -28.5, "r²SCAN": -31.7, "PBEsol": -32.4}, "η_in_HSE06": 0.75}, {"nucleus": "¹⁷O", "count": 1, "place_Å": "-1.32 0.00 -2.60", "from_the_nearest_atom_with_the_most_spin_Å": 2.92, "neighbours": "1 Si at 1.66 Å and 1 Hf at 2.16 Å", "spin_on_each_atom": {"HSE06": 0.734, "DD-PBE0": 0.753, "r²SCAN": 0.61, "PBEsol": 0.497}, "spin_in_its_sphere_in_HSE06": {"s": 0.012, "p": 0.604}, "isotropic_a_MHz": {"HSE06": -12.5, "DD-PBE0": -12.8, "r²SCAN": -19.8, "PBEsol": -5.88}, "core's_part_of_a_in_HSE06_MHz": 23.9, "axial_b_MHz": {"HSE06": -28.8, "DD-PBE0": -29.5, "r²SCAN": -24.3, "PBEsol": -19.3}, "principal_values_in_HSE06_MHz": [-70.1, 16.4, 16.2], "axis_of_b_in_HSE06": "0.53 0.00 0.85", "quadrupole_coupling_eQVzz/h_MHz": {"HSE06": -12.6, "DD-PBE0": -13.0, "r²SCAN": -9.89, "PBEsol": -7.35}, "η_in_HSE06": 0.68}, {"nucleus": "¹⁷O", "count": 1, "place_Å": "1.22 0.00 -2.46", "from_the_nearest_atom_with_the_most_spin_Å": 2.74, "neighbours": "1 Si at 1.57 Å and 1 Hf at 2.07 Å", "spin_on_each_atom": {"HSE06": 0.125, "DD-PBE0": 0.117, "r²SCAN": 0.159, "PBEsol": 0.178}, "spin_in_its_sphere_in_HSE06": {"s": 0.004, "p": 0.109}, "isotropic_a_MHz": {"HSE06": -5.65, "DD-PBE0": -5.65, "r²SCAN": -7.67, "PBEsol": -4.86}, "core's_part_of_a_in_HSE06_MHz": 4.4, "axial_b_MHz": {"HSE06": -5.5, "DD-PBE0": -5.19, "r²SCAN": -6.77, "PBEsol": -7.17}, "principal_values_in_HSE06_MHz": [-16.6, -0.28, -0.01], "axis_of_b_in_HSE06": "0.74 0.00 -0.67", "quadrupole_coupling_eQVzz/h_MHz": {"HSE06": 3.35, "DD-PBE0": 3.27, "r²SCAN": 3.45, "PBEsol": 3.54}, "η_in_HSE06": 0.85}, {"nucleus": "¹⁷O", "count": 2, "place_Å": "-0.03 1.17 1.49", "from_the_nearest_atom_with_the_most_spin_Å": 1.89, "neighbours": "1 Si at 1.64 Å, 1 Mn at 1.89 Å and 1 Hf at 2.19 Å", "spin_on_each_atom": {"HSE06": -0.065, "DD-PBE0": -0.069, "r²SCAN": -0.023, "PBEsol": 0.0}, "spin_in_its_sphere_in_HSE06": {"s": -0.002, "p": -0.067}, "isotropic_a_MHz": {"HSE06": 1.4, "DD-PBE0": 1.52, "r²SCAN": 0.23, "PBEsol": -0.04}, "core's_part_of_a_in_HSE06_MHz": -2.62, "axial_b_MHz": {"HSE06": 4.23, "DD-PBE0": 4.36, "r²SCAN": 2.8, "PBEsol": 2.4}, "principal_values_in_HSE06_MHz": [9.85, -4.41, -1.25], "axis_of_b_in_HSE06": "-0.03 0.54 0.84", "quadrupole_coupling_eQVzz/h_MHz": {"HSE06": 5.73, "DD-PBE0": 5.77, "r²SCAN": 5.21, "PBEsol": 4.93}, "η_in_HSE06": 0.9}, {"nucleus": "²⁹Si", "count": 1, "place_Å": "0.06 0.00 -3.52", "from_the_nearest_atom_with_the_most_spin_Å": 3.52, "neighbours": "4 O at 1.57 to 1.66 Å", "spin_on_each_atom": {"HSE06": -0.015, "DD-PBE0": -0.015, "r²SCAN": -0.016, "PBEsol": -0.01}, "spin_in_its_sphere_in_HSE06": {"s": -0.004, "p": -0.01, "d": -0.005}, "isotropic_a_MHz": {"HSE06": 7.35, "DD-PBE0": 7.4, "r²SCAN": 7.54, "PBEsol": 6.26}, "axial_b_MHz": {"HSE06": -0.25, "DD-PBE0": -0.25, "r²SCAN": -0.23, "PBEsol": -0.27}, "principal_values_in_HSE06_MHz": [7.79, 7.41, 6.86], "axis_of_b_in_HSE06": "-0.46 0.00 0.89"}, {"nucleus": "¹⁷O", "count": 1, "place_Å": "1.90 0.00 0.01", "from_the_nearest_atom_with_the_most_spin_Å": 1.9, "neighbours": "1 Si at 1.65 Å, 1 Mn at 1.90 Å and 1 Hf at 2.38 Å", "spin_on_each_atom": {"HSE06": 0.0, "DD-PBE0": -0.003, "r²SCAN": 0.028, "PBEsol": 0.051}, "spin_in_its_sphere_in_HSE06": {"s": -0.001, "p": -0.012}, "isotropic_a_MHz": {"HSE06": 1.61, "DD-PBE0": 1.78, "r²SCAN": -0.62, "PBEsol": 0.48}, "core's_part_of_a_in_HSE06_MHz": -0.31, "axial_b_MHz": {"HSE06": 2.68, "DD-PBE0": 2.7, "r²SCAN": 2.19, "PBEsol": 2.15}, "principal_values_in_HSE06_MHz": [6.96, -2.13, -0.01], "axis_of_b_in_HSE06": "0.98 0.00 -0.21", "quadrupole_coupling_eQVzz/h_MHz": {"HSE06": -5.5, "DD-PBE0": -5.53, "r²SCAN": -5.04, "PBEsol": -4.65}, "η_in_HSE06": 0.85}, {"nucleus": "²⁹Si", "count": 1, "place_Å": "-0.03 0.00 2.64", "from_the_nearest_atom_with_the_most_spin_Å": 2.64, "neighbours": "4 O at 1.59 to 1.64 Å", "spin_on_each_atom": {"HSE06": 0.004, "DD-PBE0": 0.004, "r²SCAN": 0.004, "PBEsol": 0.004}, "spin_in_its_sphere_in_HSE06": {"s": 0.002, "p": 0.002, "d": 0.001}, "isotropic_a_MHz": {"HSE06": -4.3, "DD-PBE0": -4.37, "r²SCAN": -3.67, "PBEsol": -3.36}, "axial_b_MHz": {"HSE06": -0.82, "DD-PBE0": -0.83, "r²SCAN": -0.79, "PBEsol": -0.76}, "principal_values_in_HSE06_MHz": [-5.94, -3.67, -3.28], "axis_of_b_in_HSE06": "0.00 0.00 1.00"}, {"nucleus": "¹⁷⁷Hf", "count": 1, "place_Å": "-3.38 0.00 -1.95", "from_the_nearest_atom_with_the_most_spin_Å": 3.9, "neighbours": "8 O at 2.06 to 2.38 Å", "spin_on_each_atom": {"HSE06": -0.009, "DD-PBE0": -0.009, "r²SCAN": -0.009, "PBEsol": -0.006}, "spin_in_its_sphere_in_HSE06": {"p": -0.001, "d": -0.009}, "isotropic_a_MHz": {"HSE06": -3.34, "DD-PBE0": -3.4, "r²SCAN": -3.19, "PBEsol": -2.35}, "axial_b_MHz": {"HSE06": -0.05, "DD-PBE0": -0.05, "r²SCAN": -0.06, "PBEsol": -0.07}, "principal_values_in_HSE06_MHz": [-3.45, -3.29, -3.28], "axis_of_b_in_HSE06": "-0.57 0.00 0.82"}], "agreement_between_methods": {"about": "Each is against HSE06. The overlap is 1 − Σ|s − s′|/Σ(|s| + |s′|) over all atoms, and is 1 where their spins are the same. The counts and the mean are over the shells above that have a principal value of 5 MHz or more in HSE06, and the mean is of the changes' sizes, in the principal value whose axis lies nearest to that of HSE06's largest. DD-PBE0 has nearly HSE06's share of exact exchange in this host, so their agreement is little test.", "DD-PBE0": {"overlap_of_the_atoms'_spins": 0.99, "shells_with_the_same_sign_of_a": "7 of 7", "same_strongest_shell": true, "mean_change_in_the_largest_principal_value_percent": 2}, "r²SCAN": {"overlap_of_the_atoms'_spins": 0.93, "shells_with_the_same_sign_of_a": "6 of 7", "same_strongest_shell": true, "mean_change_in_the_largest_principal_value_percent": 20}, "PBEsol": {"overlap_of_the_atoms'_spins": 0.87, "shells_with_the_same_sign_of_a": "6 of 7", "same_strongest_shell": true, "mean_change_in_the_largest_principal_value_percent": 25}}, "host_crystal": {"space_group": "I4_1/amd", "primitive_cell_Å": ["3.2906 3.2906 2.9854", "-3.2906 -3.2906 2.9854", "3.2906 -3.2906 -2.9854"], "supercell_matrix": [[3, 1, 1], [-1, 0, 2], [-2, -3, -2]], "nearest_image_Å": 13.7}, "run_times": ["a rough start in PBEsol or PBEsol+U, an HSE06 relaxation, and the couplings in HSE06 and then in the three other methods, in VASP (180 atoms): 18,236 s on 16 vCPUs (Intel Xeon).", "a rough start in PBEsol or PBEsol+U and an HSE06 relaxation of the other state, in VASP (180 atoms): 15,695 s on 16 vCPUs (AMD EPYC)."]}